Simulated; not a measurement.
{"formula": "Sr5Pd2", "space_group": "C2/c", "property": "plasma frequency and Fermi velocity", "method": {"name": "r²SCAN", "program": "The DFT code and BoltzTraP2 26.3.1", "known_error": "In our tests on 28 metals, its plasma frequencies missed the measured ones by 13% in the median and were mostly too high, most of all in the magnets Fe and FeSn, at 1.7 and 2.6 times the measured."}, "notes": ["BoltzTraP2 interpolated the bands from 2353 irreducible k-points. The sums over the Fermi surface are at 300 K, without spin–orbit coupling. The plasma frequency is Drude's, unscreened. All electrons are taken to have one mean free path λ, which isn't calculated. Correlations that make electrons heavier are left out."], "structure": {"cell": {"a": 17.869, "b": 7.211, "c": 8.112, "beta": 96.81}, "sites": [["Sr", "4e", 0, 0.0675, 0.25], ["Sr", "8f", 0.0926, 0.4045, 0.913], ["Sr", "8f", 0.2134, 0.0768, 0.3215], ["Pd", "8f", 0.1118, 0.21, 0.5835]], "relaxed_in": "r²SCAN", "starting_structure": "a calculated one from the Open Quantum Materials Database"}, "values": {"plasma_frequency_eV": 1.99, "rms_fermi_velocity_1e5_m_per_s": 3.2, "resistivity_times_mean_free_path_1e-16_ohm_m2": 41.8, "lowest_plasma_frequency_eV": 1.68, "highest_plasma_frequency_eV": 2.24, "resistivity_times_mean_free_path_along_best_axis_1e-16_ohm_m2": 34.4, "resistivity_times_mean_free_path_along_worst_axis_1e-16_ohm_m2": 55.7}, "ground_state": {"method": "r²SCAN", "program": "dft", "energy_above_hull_meV_per_atom": 2, "magnetic_order": "none"}, "notes_on_the_results": {"notes": ["The plasma frequency is 2.24 eV at 24° from the normal to the ab plane, 2.02 along b and 1.68 along [10−1], with a root mean square of 1.99. On their own k-mesh, these sums have 0.55 states per eV and atom at the Fermi level.", "The resistivity times λ is 34.4 × 10⁻¹⁶ Ω m² at 22° from the normal to the ab plane, 40.3 along b and 55.7 along [10−1], with a harmonic mean of 41.8."]}, "run_times": {"this_property": ["r²SCAN single point with band energies, 10 runs (14 atoms, 100 k-points): from 15 s (bands at 50 k-points) to 78 s (bands at 1,177 k-points) on 16 vCPUs (AMD EPYC), summing to 7.8 min.", "BoltzTraP2, band interpolation and Boltzmann transport, 5 runs (14 atoms): from 2 s (8 bands, 50 irreducible k-points) to 27 s (7 bands, 2,353 irreducible k-points) on 4 vCPUs (AMD EPYC), summing to 38 s.", "Together these used 2.1 vCPU-hours."]}}